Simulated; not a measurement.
{"formula": "CsMnIn2Br5", "space_group": "I4/mcm", "property": "refractive index and optical absorption", "method": {"name": "r²SCAN+U+rVV10 by independent particles, moved to HSE06's gap, without excitons, local fields, phonons or spin–orbit coupling", "program": "dft", "known_error": "We have no test on magnets, and in our tests on 54 other crystals with direct gaps over 1.2 eV, it missed the refractive index measured below the gap by 3% on average."}, "notes": ["In a magnet one shift for all transitions is crude, and those within an ion's own shell, which colour many such crystals, are missing.", "Spin–orbit coupling, which is left out, may change the gap and this spectrum.", "The onsets share the error of HSE06's gap. We have no test on such magnets, and in our tests on 44 magnetic insulators of 3d metals HSE06 missed the measured gap by 0.7 eV on average.", "Coordinates of k are in the reciprocal axes of the conventional cell.", "The remaining notes are on the crystal's structure and ground state.", "In our tests on five chlorides and bromides, the gap in r²SCAN with a U was up to 1.5 eV too narrow.", "r²SCAN+U+rVV10 can choose the wrong magnetic order, or give one to a crystal that really has none."], "structure": {"cell": {"a": 8.752, "c": 15.498}, "sites": [["Cs", "4a", 0, 0, 0.25], ["Mn", "4b", 0, 0.5, 0.25], ["In", "8h", 0.1576, 0.6576, 0], ["Br", "4c", 0, 0, 0], ["Br", "16l", 0.1568, 0.6568, 0.3524]], "relaxed_in": "r²SCAN+U+rVV10 (U = 1.7 eV on Mn)", "starting_structure": "a calculated one from the Alexandria database"}, "values": {"refractive_index_at_long_wavelengths": 2.1, "electronic_permittivity": 4.42, "refractive_index_at_589_nm": 2.22, "refractive_index_at_589_nm_by_polarisation": {"across c": 2.24, "along c": 2.17}, "birefringence_at_long_wavelengths": 0.045, "birefringence_at_589_nm": 0.068, "abbe_number": 12, "onset_of_direct_absorption_at_1_per_μm_eV": 3.17, "onset_above_band_gap_eV": 0.05, "onset_of_direct_absorption_at_10_per_μm_eV": 3.77, "direct_absorption_at_589_nm_per_μm": 0, "efficiency_of_an_ideal_solar_cell_0.5_μm_thick_by_direct_absorption_percent": 2.9}, "ground_state": {"method": "r²SCAN+U+rVV10", "program": "dft", "energy_above_hull_meV_per_atom": 42, "magnetic_order": "antiferromagnetic"}, "notes_on_the_results": {"notes": ["Every transition is moved up by 0.44 eV, which makes the least direct gap 3.12 eV, as in HSE06. That is also its band gap.", "The transition across r²SCAN+U+rVV10's least direct gap, at the zone-boundary point k = (0, 0, 1), is weak: its Kane energy 2|p|²/m is 0.95 eV, as a mean over polarisations (1.4 across c and 0.00 along c). That is summed over the 2 transitions within about 0.03 eV of the lowest. The first transition at that point whose mean Kane energy is 1 eV or more lies 0.58 eV higher.", "Some polarisation reaches 1 per μm at 3.14 eV, and at 3.60 eV all of them do, a spread of 0.46 eV. By axis, it is first reached at 3.14 eV across c and 3.60 eV along c.", "Up to 10 eV, the mean ε₂, smoothed by 0.1 eV, has peaks of 5.6 at 4.6 eV, 6.1 at 5.8 eV and 3.3 at 8.2 eV.", "Sunlight (AM1.5G) offers 1.3 mA/cm² above the band gap of 3.12 eV, of which a film 500 nm thick on a mirror, with no reflection at its front, absorbs 1.1. With only the radiative loss of a perfect absorber with that gap, a film's efficiency would be 2.9%."]}, "run_times": {"this_property": ["HSE06 single point with band energies (18 atoms, 16 k-points, bands at 2 k-points, spin-polarised): 79 s on 16 vCPUs (Intel Xeon).", "PBEsol+U single point (18 atoms, 9 k-points, spin-polarised): 14 s on 4 vCPUs (Intel Xeon).", "HSE06 single point (18 atoms, 16 k-points, spin-polarised): 80 s on 16 vCPUs (Intel Xeon).", "r²SCAN+U+rVV10 single point with independent-particle optics (18 atoms, 75 k-points, 197 bands, k·p interpolation between the k-points, spin-polarised): 2.5 min on 16 vCPUs (Intel Xeon).", "r²SCAN+U+rVV10 single point with independent-particle optics (18 atoms, 75 k-points, 1 k-point for the optics, 52 empty bands, spin-polarised): 98 s on 16 vCPUs (Intel Xeon).", "Together these used 1.8 vCPU-hours."]}}